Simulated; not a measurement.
{"formula": "C24H36F3NO2", "space_group": "P1", "property": "spin–orbit splittings at the band edges", "method": {"name": "r²SCAN with spin–orbit coupling", "program": "dft", "known_error": "In our tests on 11 semiconductors with no atom heavier than tellurium, r²SCAN's split-off energies were typically 5% under the measured ones (in Carrier and Wei, arXiv:cond-mat/0403409), while its gaps are usually too narrow, and its spin splittings have had only one test against measurement (Sakano et al., arXiv:1205.3005)."}, "notes": ["The bands, and so the gap, were made self-consistent with spin–orbit coupling, with no atom moved.", "Coordinates of k are in the reciprocal axes of the conventional cell.", "The remaining notes are on the crystal's structure and ground state.", "In a crystal of molecules, the gap in r²SCAN+rVV10 was typically 35 to 45% narrower than by G₀W₀ in our tests."], "values": {"r²SCAN_gap_without_the_coupling_eV": 4.29, "r²SCAN_gap_with_the_coupling_eV": 4.29, "valence_top_at": "zone-boundary point k = (0, 0.5, 0.5)", "conduction_bottom_at": "zone-boundary point k = (0.5, 0.5, 0.5)", "valence_spin_splitting_meV": 0, "valence_spin_splitting_coefficient_α_eV_Å": "under 0.05", "conduction_spin_splitting_meV": 0, "conduction_spin_splitting_coefficient_α_eV_Å": "under 0.05"}, "structure": {"cell": {"a": 8.023, "b": 8.79, "c": 9.253, "alpha": 69.87, "beta": 73.8, "gamma": 62.84}, "sites": [["C", "1a", 0, 0, 0], ["C", "1a", 0.0026, 0.1772, 0.1464], ["C", "1a", 0.0646, 0.1174, 0.0113], ["C", "1a", 0.1632, 0.2491, 0.6126], ["C", "1a", 0.1774, 0.5338, 0.4], ["C", "1a", 0.1917, 0.1601, 0.4862], ["C", "1a", 0.2067, 0.1768, 0.8883], ["C", "1a", 0.2422, 0.395, 0.5504], ["C", "1a", 0.2495, 0.6786, 0.3637], ["C", "1a", 0.3532, 0.5504, 0.9191], ["C", "1a", 0.4451, 0.6782, 0.8154], ["C", "1a", 0.4588, 0.3153, 0.5242], ["C", "1a", 0.4642, 0.0459, 0.6979], ["C", "1a", 0.4649, 0.6048, 0.3492], ["C", "1a", 0.4934, 0.3737, 1.0008], ["C", "1a", 0.5004, 0.7562, 0.9096], ["C", "1a", 0.5348, 0.4543, 0.4911], ["C", "1a", 0.5341, 0.7474, 0.3269], ["C", "1a", 0.5875, 0.8904, 0.8172], ["C", "1a", 0.7869, 0.7983, 0.7311], ["C", "1a", 0.8149, 0.004, 0.2547], ["C", "1a", 0.8757, 0.9438, 0.121], ["C", "1a", 0.8799, 0.1202, 0.2678], ["C", "1a", 0.9506, 0.3265, 0.6682], ["H", "1a", 0.0232, 0.5926, 0.4091], ["H", "1a", 0.049, 0.952, 0.896], ["H", "1a", 0.0536, 0.268, 0.1562], ["H", "1a", 0.0917, 0.251, 0.4045], ["H", "1a", 0.1528, 0.3211, 0.8614], ["H", "1a", 0.1618, 0.0416, 0.5382], ["H", "1a", 0.1859, 0.7478, 0.457], ["H", "1a", 0.1962, 0.4658, 0.6413], ["H", "1a", 0.2028, 0.7779, 0.2568], ["H", "1a", 0.2326, 0.4705, 0.3032], ["H", "1a", 0.2399, 0.6139, 1.0046], ["H", "1a", 0.2842, 0.5269, 0.8471], ["H", "1a", 0.3326, 0.1241, 0.4179], ["H", "1a", 0.3327, 0.1289, 0.9414], ["H", "1a", 0.3461, 0.7862, 0.7388], ["H", "1a", 0.3744, 0.824, 0.9838], ["H", "1a", 0.4246, 0.2839, 0.0712], ["H", "1a", 0.4902, -0.0015, 0.5954], ["H", "1a", 0.4775, 0.8024, 0.4286], ["H", "1a", 0.4902, 0.8552, 0.2238], ["H", "1a", 0.5089, 0.2564, 0.4243], ["H", "1a", 0.4896, 0.5065, 0.5938], ["H", "1a", 0.5252, 0.5498, 0.247], ["H", "1a", 0.5637, 0.3877, 0.0781], ["H", "1a", 0.5693, 0.6083, 0.7408], ["H", "1a", 0.6049, 0.3088, 0.9156], ["H", "1a", 0.6003, 0.6518, 0.9869], ["H", "1a", 0.6479, 0.0524, 0.8703], ["H", "1a", 0.6895, 0.3929, 0.4746], ["H", "1a", 0.6887, 0.6928, 0.3147], ["H", "1a", 0.7196, 0.9584, 0.3491], ["H", "1a", 0.8262, 0.8534, 0.1095], ["H", "1a", 0.8371, 0.1639, 0.3736], ["H", "1a", 0.8796, 0.4333, 0.5744], ["H", "1a", 0.8939, 0.2257, 0.6996], ["H", "1a", 0.9144, 0.3808, 0.7676], ["O", "1a", 0.5374, 0.1787, 0.6558], ["O", "1a", 0.6205, 0.949, 0.927], ["N", "1a", 0.2627, 0.1137, 0.7472], ["F", "1a", 0.7823, 0.7523, 0.608], ["F", "1a", 0.8867, 0.9, 0.6778], ["F", "1a", 0.8908, 0.6493, 0.8275]], "relaxed_in": "r²SCAN+rVV10", "starting_structure": "a measured one from the Crystallography Open Database"}, "ground_state": {"method": "r²SCAN+rVV10", "program": "dft", "energy_above_hull_meV_per_atom": 149, "magnetic_order": "none"}, "notes_on_the_results": {"notes": ["Without the coupling, neither edge is a threefold level that lies clear of the other bands, so no split-off energy is given.", "Spins at the valence edge: the band's two branches lie within 1 meV of each other. Near the zone-boundary point k = (0, 0.5, 0.5) they have no splitting that is linear in k, or one with a coefficient under 0.05 eV Å.", "Spins at the conduction edge: the band's two branches lie within 1 meV of each other. Near the zone-boundary point k = (0.5, 0.5, 0.5) they have no splitting that is linear in k, or one with a coefficient under 0.05 eV Å.", "The remaining notes are on the crystal's structure and ground state.", "Its volume ends 9% smaller than in the measured structure from which it began. The calculation leaves out thermal and zero-point expansion."]}, "run_times": {"this_property": ["r²SCAN single point, 2 runs (66 atoms): 18 s (3×3×3 k-mesh) and 29 s (80 k-points) on 16 vCPUs.", "r²SCAN single point with band energies, 3 runs (66 atoms, 3×3×3 k-mesh): from 28 s (bands at 30 k-points) to 59 s (bands at 97 k-points) on 16 vCPUs (AMD EPYC), summing to 2.1 min.", "r²SCAN+SOC single point with band energies (66 atoms, 3×3×3 k-mesh, with a search for the band edges over many further k-points): 2.3 min on 16 vCPUs (AMD EPYC).", "Together these used 82 vCPU-minutes."]}}